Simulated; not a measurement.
{"formula": "Rb2GeS3", "space_group": "C2/m", "property": "point defect", "of": {"defect": "Ge vacancy"}, "method": {"name": "HSE06 supercell at one k-point, with the atoms held where r²SCAN+rVV10 left them after a search in PBEsol, and corrected for its size", "program": "VASP 6.6.1, with our DFT code for the band gap and the permittivities, and pydefect 0.10.1 for the correction"}, "notes": ["Charges from +2 to −4 were calculated, in a supercell of 48 atoms whose images lie 11.8 Å apart. There, at one mean-value k-point, away from Γ, VASP relaxed 52 defect structures with PBEsol, and then, with r²SCAN+rVV10, the best at each charge that the defect held. A relaxation stops, often at its first step in the second functional, once it is predicted to gain under 4 meV more in the first or 8 meV in the second, and that gain is counted. One that runs out of steps may have up to 50 meV left. The size correction (after Kumagai and Oba) uses a static permittivity of 6.2 to 7.6 by axis.", "At a charge of −2 or above, the vacancy's holes can bond the anions around it in many ways. So further starting structures brought those anions together, or moved one towards the empty site. The most promising new structures, if any, were also relaxed in r²SCAN+rVV10, and count where it finds them clearly lower. A still lower one isn't ruled out.", "The remaining notes are on the crystal's structure and ground state.", "The gap in r²SCAN+rVV10 is typically 20 to 30% too narrow, by our tests."], "caution": "Some of these results are doubtful; see the notes after them.", "values": {"host_band_gap_eV": 3.39, "stable_charges": [2, 1, 0, -2], "transition_levels": [{"charges": "+2/+1", "above_valence_band_eV": 0.6, "below_conduction_band_eV": 2.79}, {"charges": "+1/0", "above_valence_band_eV": 0.82, "below_conduction_band_eV": 2.58}, {"charges": "0/-2", "above_valence_band_eV": 2.85, "below_conduction_band_eV": 0.54}]}, "structure": {"cell": {"a": 13.328, "b": 6.864, "c": 9.581, "beta": 124.89}, "sites": [["Rb", "4i", 0.082, 0, 0.3626], ["Rb", "4i", 0.3059, 0, 0.1844], ["Ge", "4i", 0.3804, 0, 0.8144], ["S", "4g", 0, 0.2552, 0], ["S", "4i", 0.2035, 0, 0.7739], ["S", "4i", 0.3873, 0, 0.5949]], "relaxed_in": "r²SCAN+rVV10", "starting_structure": "a measured one from the Crystallography Open Database"}, "ground_state": {"method": "r²SCAN+rVV10", "program": "our DFT code", "energy_above_hull_meV_per_atom": 0, "magnetic_order": "none"}, "notes_on_the_results": {"notes": ["VASP then ran HSE06 on five of the defect's structures and on the perfect cell, with the atoms held. Those are the states that were stable in r²SCAN or might become so, and the hybrid hasn't tested any other charge. The valence-band top is the perfect cell's highest level, moved by r²SCAN's step from its k-point to the true top, and the gap of 3.4 eV is HSE06's by our DFT code.", "A hybrid can put a charge's structures and spins in another order than r²SCAN+rVV10 does, and tends to favour bonds between anions. So any other one that r²SCAN+rVV10 had relaxed was to be repeated too, if by r²SCAN+rVV10's differences of energy it would come within 0.2 eV of being stable in HSE06, within 0.5 eV at a charge that HSE06 hadn't yet run, or within 0.8 eV where it has more such bonds than r²SCAN+rVV10's choice. That added two runs, at a charge of +1 and 0. For the charge of +1, another structure lies 0.05 eV below the first one that HSE06 ran, and takes its place. r²SCAN+rVV10 had put it about as low as its own choice.", "As the Fermi level rises through the gap, the defect's charge goes from +2 to +1, then 0, then −2. (+2/+1) lies 0.60 eV above the valence-band top and 2.79 eV below the conduction-band bottom. (+1/0) lies 0.82 eV above the valence-band top and 2.58 eV below the conduction-band bottom. (0/−2) lies 2.85 eV above the valence-band top and 0.54 eV below the conduction-band bottom. It takes more than one electron at once (negative U), and there the charge −1 lies 0.28 eV higher.", "Counting from the valence-band top, the study from r²SCAN+rVV10's energies, in the same gap, has (+2/+1) at 0.43 eV; (+1/0) at 0.83 eV; (0/−2) at 2.74 eV.", "At a charge of −2, its 4 nearest S (at first 2.16 to 2.30 Å away) move by up to 0.4 Å outwards and 0.4 Å inwards, and two S have formed a bond of 2.13 Å. At a charge of 0, one S atom nearby moves 1.9 Å, into the empty site, and then has 2 S at 2.05 Å. At a charge of +1, with one unpaired electron and 87% of the atoms' spin on three S, one S atom nearby moves 2.1 Å, into the empty site, and then has 2 S at 1.99 to 2.04 Å. At a charge of +2, one S atom nearby moves 2.0 Å, into the empty site, and then has 3 S at 1.97 to 2.11 Å.", "At a charge of +2 it has in effect become S on Ge's site beside a vacancy of S. No barrier to that change was calculated, so a plain vacancy may persist, with other levels. Only the nearest neighbours are listed, so longer bonds may be left out.", "The charge +1 is stable by only 0.11 eV, which is within this method's error, so it may not be stable at all. In the study in r²SCAN, the last hole at a charge of +2 is bound hardly more deeply, if at all, than one that traps itself in the perfect crystal, which gains 0.33 eV with its self-interaction avoided. So it may belong or pass to the host, and that charge may not be stable. HSE06 often makes so wide a gap too narrow, by a few tenths of an eV or, in the widest, by over 2 eV, so levels may lie further from one edge or both than is given, and one just inside the true gap may be missed.", "The remaining notes are on the crystal's structure and ground state.", "Learned potentials relaxed some other structures of this formula and put them higher, and DFT didn't calculate them, so one may still be lower."], "on_the_method": {"known_error": "This sort of defect wasn't checked systematically, but donors' levels deeper than 0.1 eV were 0.3 eV from measured ones on average, and anion vacancies' 0.5 eV."}}, "run_times": {"this_property": ["Our DFT code, r²SCAN single point, 2 runs (12 atoms): 7 s (30 k-points) and 13 s (108 k-points) on 4 vCPUs (AMD EPYC).", "Our DFT code, r²SCAN single point with band energies (12 atoms, 30 k-points, bands at 69 k-points): 7 s on 16 vCPUs (AMD EPYC).", "Our DFT code, r²SCAN single point with band energies (12 atoms, 30 k-points, bands at 11 k-points): 9 s on 4 vCPUs (AMD EPYC).", "Our DFT code, HSE06 single point with band energies (12 atoms, 30 k-points, bands at 2 k-points): 1.7 min on 16 vCPUs (Intel Xeon).", "Our DFT code, r²SCAN single point with band energies (12 atoms, 60 k-points, bands at 4 k-points): 12 s on 4 vCPUs (Intel Xeon).", "Our DFT code, r²SCAN DFPT Γ-point phonons, permittivity and Born charges with their ground state (12 atoms, 45 k-points, further k-points of its own for the field's response): 37 s on 16 vCPUs (Intel Xeon).", "pydefect, finite-size charge corrections, 51 runs: 2 to 5 s each on 4 vCPUs, summing to 2.0 min.", "Its runs, timed or not, include those on the perfect crystal, and the semilocal search for the defect's structures."]}}